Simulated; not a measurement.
{"formula": "SrTiO3", "space_group": "Pm-3m", "property": "a dopant's or impurity's charge states, levels and formation energy", "of": {"defect": "Si on Ti's site"}, "series": ["Guests on Ti's site in SrTiO3 (Pm-3m)", "Si on Ti's site in different crystals"], "results": {"r²SCAN": {"method": {"name": "r²SCAN supercell at one k-point, searched from several starting structures in PBEsol, corrected for its size, and set against HSE06's band edges, with the energies of the states that are stable or nearly so from a larger supercell of 130 atoms", "program": "VASP 6.6.1 for the supercells and the alignment of the band edges, and our DFT code for the host's permittivities, gap in HSE06 and competing phases, with our own scripts for the search, the relaxations and the size correction", "known_error": "As it's run here, against 16 measured levels of s and p elements on a site (12 in Si or Ge), this method was 0.09 eV off on average, or 7% of the gap (34% at worst), where guessing mid-gap is 31% off. That passed our mark. It gave no value for 2 more. The tests of the method as it's run here weren't blind: the calculation, and our rules for which values count, were refined after results on those cases had been seen, though nothing was fitted to them. Localised holes have come out as much as 0.8 eV too deep, which for Zn in Ga₂O₃ was 108% of the measured depth. Formation energies were checked only for 8 interstitial 3d metals in Si, and were 0.43 eV (16%) from measured ones on average, and mostly too low.", "formation_energies": "They are VASP's, all raised by 0.15 eV, which is our DFT code's difference from it on single points at a charge of 0, each with its own elements. That is because VASP's PAW files here are lighter."}, "values": {"host_band_gap_in_HSE06_eV": 3.33, "stable_charges": [2, 1, 0], "transition_levels": [{"charges": "+2/+1", "above_valence_band_eV": null, "below_conduction_band_eV": null}, {"charges": "+1/0", "rests_on": "the carrier's orbital in the distorted cell without it, which avoids self-interaction", "above_valence_band_eV": 0.66, "below_conduction_band_eV": 2.67, "kind": "hole localised at the defect"}], "formation_energy_with_fermi_level_at_valence_band_top_eV": {"+2": 0.14, "+1": 0.48, "0": 1.15}, "formation_energy_with_fermi_level_in_mid_gap_eV": 1.15, "growth_for_these_energies": {"favours_the_defect": "most", "chemical_potentials_from_elements_at_0_K_eV": {"Si": -0.34, "Ti": -1.28}, "in_equilibrium_with": ["solid SrSiO₃ from the Materials Project"]}, "unpaired_electrons": {"+2": 0, "+1": 1, "0": 0}, "capture_of_a_carrier": {"charge_before": 1, "captures": "electron", "zero_phonon_line_eV": 2.67, "relaxation_energy_eV": 1.07, "mean_phonon_energy_meV": 60, "huang_rhys_factor": 17.8, "classical_barrier_to_nonradiative_capture_eV": 0.59, "emission_peak_if_radiative_eV": 1.6, "emission_width_at_300_K_eV": 0.66}, "further_charges_may_be_stable": true}, "bader_charges": {"method": "Bader's partition of r²SCAN's density in our DFT code, on VASP's structures and spins, in units of e. They are usually much smaller than formal charges.", "by_the_cell's_charge": {"+2": {"guest": 3.33, "atom_that_it_replaces": 2.34, "nearest_neighbours": [{"element": "O", "count": 6, "mean_charge": -1.28, "in_the_perfect_crystal": -1.32}]}, "0": {"guest": 3.3, "atom_that_it_replaces": 2.34, "nearest_neighbours": [{"element": "O", "count": 6, "mean_charge": -1.49, "in_the_perfect_crystal": -1.32}]}}}, "second_code": {"method": "Our DFT code repeated the stable states in r²SCAN as single points on VASP's structures and spins, with its own PAW files and its own energies of the elements. It then searched each for a lower electronic state, with the spin free and the atoms held. The structures, the band edges, any change in a larger supercell and any hydrogen-like estimate are taken from the first calculation, so those aren't checked. For a localised carrier only the closed shell at its structure was repeated, since its energy is taken from that.", "levels_above_valence_band": {"(+1/0)": {"VASP_eV": 0.66, "dft_eV": 0.71, "difference_as_percent_of_the_gap": 1.3}}, "formation_energy_from_the_elements_in_mid_gap": {"VASP_eV": 1.93, "dft_eV": 2.09, "difference_as_percent": 8.0}, "search_by_charge": {"+2": "It found no state more than 0.05 eV lower.", "0": "It found no state more than 0.05 eV lower."}}}, "HSE06": {"method": {"name": "HSE06 supercell at one k-point, with the atoms relaxed from where r²SCAN left them after a search in PBEsol, and corrected for its size, with r²SCAN's changes of energy in a larger supercell of 130 atoms", "program": "Our DFT code, after the semilocal runs in VASP 6.6.1, with our own scripts for the search, the relaxations and the size correction", "known_error": "As it's run here, against 18 measured levels of s and p elements on a site (13 in Si or Ge), this method was 0.08 eV off on average, or 9% of the gap (36% at worst), and mostly too high, where guessing mid-gap is 32% off. That passed our mark. The tests of the method as it's run here weren't blind: the calculation, and our rules for which values count, were refined after results on those cases had been seen, though nothing was fitted to them. It usually binds a localised hole less deeply than the study in r²SCAN does."}, "values": {"host_band_gap_eV": 3.33, "stable_charges": [2, 0], "further_charges_may_be_stable": true, "transition_levels": [{"charges": "+2/0", "above_valence_band_eV": 0.74, "below_conduction_band_eV": 2.59}]}}, "DD-RSH-CAM": {"method": {"name": "DD-RSH-CAM supercell at one k-point, with the atoms relaxed from where r²SCAN left them after a search in PBEsol, and corrected for its size, with r²SCAN's changes of energy in a larger supercell of 130 atoms", "program": "Our DFT code, after the semilocal runs in VASP 6.6.1, with our own scripts for the search, the relaxations and the size correction", "known_error": "As it's run here, against 16 measured levels of s and p elements on a site (13 in Si or Ge), this method was 0.10 eV off on average, or 10% of the gap (42% at worst), and mostly too high, where guessing mid-gap is 31% off. That passed our mark. It gave no value for 2 more. The tests of the method as it's run here weren't blind: the calculation, and our rules for which values count, were refined after results on those cases had been seen, though nothing was fitted to them. Localised holes have come out over 1 eV too deep, which for Li in MgO is over 150% of the measured depth."}, "values": {"host_band_gap_eV": 4.27, "stable_charges": [2, 0], "further_charges_may_be_stable": true, "transition_levels": [{"charges": "+2/0", "above_valence_band_eV": 1.36, "below_conduction_band_eV": 2.91}]}}}, "formation_energy_from_the_elements_in_mid_gap": {"about": "The guest comes from its element at 0 K, and any atom that it replaces returns to its own, so no compound limits their chemical potentials. The Fermi level is in the middle of HSE06's gap, and each method has its own lowest charge there. The elements have r²SCAN's structures and magnetic orders in each method, but for weak moments and moves worth under 0.05 eV, and any change that r²SCAN found in a larger supercell is added in each. Unless it's noted otherwise, the r²SCAN and rev-vdW-DF2 values are VASP's, shifted by our DFT code's difference from it on single points in r²SCAN. The HSE06 value comes from the same code and supercells as its levels, with no dispersion forces. The rev-vdW-DF2 value comes from single points in VASP on r²SCAN's structures and spins, at each charge within 0.5 eV of the lowest in r²SCAN. HSE06's and rev-vdW-DF2's formation energies haven't been checked against measurements. HSE06's value rests on elemental Ti, and a hybrid is poorly suited to a metal with partly filled d bands.", "r²SCAN": {"program": "VASP, shifted towards our DFT code", "charge": 0, "energy_eV": 2.09}, "HSE06": {"program": "our DFT code", "charge": 0, "energy_eV": 2.24, "by_charge_with_fermi_level_at_valence_band_top_eV": {"+2": 0.76, "0": 2.24}}, "rev-vdW-DF2": {"program": "VASP, shifted towards our DFT code", "charge": 0, "energy_eV": 1.81}, "agreement": {"on_the_sign": "they agree", "spread_eV": 0.43, "spread_as_percent_of_the_mean_size": 21}}, "explaining_quantities": {"about": "These are for the first supercell, and the charges that came out stable, except those whose energy is only an estimate. Each functional relaxes from the last one's structure, and stops once it's predicted to gain under 8 meV more (16 in r²SCAN, after its first step), so distances may be a few hundredths of an Å off its own minimum, or still the last one's. One k-point can split bonds that should be equal, by as much as 6% for a soft centre in a narrow gap, and so a splitting of that size doesn't show a real distortion. A guest's move off its site may be false too. Orbitals are Kohn–Sham ones at the supercell's one k-point, which misses the band edges, and count from that functional's own valence-band top with no correction for the cell's charge, so they aren't transition levels. The nearest atoms needn't all be bonded.", "host_band_edges_on_r²SCAN's_structure_with_the_mean_potentials_aligned": {"r²SCAN": {"valence_band_top_eV": 0.0, "conduction_band_bottom_eV": 2.24}, "HSE06": {"valence_band_top_eV": -0.7, "conduction_band_bottom_eV": 2.63}}, "r²SCAN": {"moments_and_shares": "within VASP's atomic spheres", "nearest_atoms_of_the_replaced_atom_Å": {"O": [1.95, 1.95, 1.95, 1.95, 1.95, 1.95]}, "by_charge": {"+2": {"nearest_atoms_Å": {"O": [1.69, 1.81, 1.83, 1.85, 1.87]}, "guest_off_its_site_Å": 0.27, "largest_move_of_a_host_atom_Å": 0.63, "the_cell's_moment_μB": 0, "highest_filled_orbital": {"eV": -0.11, "percent_on_the_guest": 0}, "lowest_empty_orbital": {"eV": 2.44, "percent_on_the_guest": 0}}, "+1": {"nearest_atoms_Å": {"O": [1.77, 1.78, 1.78, 1.78, 1.89, 1.9]}, "guest_off_its_site_Å": 0.08, "largest_move_of_a_host_atom_Å": 0.25, "percent_of_the_trapped_carrier_on_the_guest": 0}, "0": {"no_atom_moved_in_this_functional": true, "nearest_atoms_Å": {"O": [1.84, 1.84, 1.85, 1.85, 1.85, 1.85]}, "guest_off_its_site_Å": 0.0, "largest_move_of_a_host_atom_Å": 0.11, "the_cell's_moment_μB": 0, "highest_filled_orbital": {"eV": -0.07, "percent_on_the_guest": 0}, "lowest_empty_orbital": {"eV": 2.64, "percent_on_the_guest": 0}}}}, "HSE06": {"moments_and_shares": "Hirshfeld's and Voronoi's, in our DFT code", "nearest_atoms_of_the_replaced_atom_Å": {"O": [1.95, 1.95, 1.95, 1.95, 1.95, 1.95]}, "by_charge": {"+2": {"nearest_atoms_Å": {"O": [1.8, 1.81, 1.86, 1.9]}, "guest_off_its_site_Å": 0.29, "largest_move_of_a_host_atom_Å": 0.68, "the_cell's_moment_μB": 0, "highest_filled_orbital": {"eV": -0.11, "percent_on_the_guest": 0}, "lowest_empty_orbital": {"eV": 3.88, "percent_on_the_guest": 0}}, "0": {"nearest_atoms_Å": {"O": [1.84, 1.85, 1.85, 1.85, 1.85, 1.85]}, "guest_off_its_site_Å": 0.0, "largest_move_of_a_host_atom_Å": 0.11, "the_cell's_moment_μB": 0, "highest_filled_orbital": {"eV": -0.06, "percent_on_the_guest": 0}, "lowest_empty_orbital": {"eV": 3.78, "percent_on_the_guest": 0}}}}, "DD-RSH-CAM": {"moments_and_shares": "Hirshfeld's and Voronoi's, in our DFT code", "nearest_atoms_of_the_replaced_atom_Å": {"O": [1.95, 1.95, 1.95, 1.95, 1.95, 1.95]}, "by_charge": {"+2": {"nearest_atoms_Å": {"O": [1.67, 1.67, 1.78, 1.8, 1.87, 1.93]}, "guest_off_its_site_Å": 0.3, "largest_move_of_a_host_atom_Å": 0.69, "the_cell's_moment_μB": 0, "highest_filled_orbital": {"eV": -0.1, "percent_on_the_guest": 0}, "lowest_empty_orbital": {"eV": 4.85, "percent_on_the_guest": 0}}, "0": {"nearest_atoms_Å": {"O": [1.84, 1.85, 1.85, 1.85, 1.85, 1.85]}, "guest_off_its_site_Å": 0.0, "largest_move_of_a_host_atom_Å": 0.11, "the_cell's_moment_μB": 0, "highest_filled_orbital": {"eV": -0.06, "percent_on_the_guest": 0}, "lowest_empty_orbital": {"eV": 4.74, "percent_on_the_guest": 0}}}}}, "structure": {"host": {"relaxed_in": "r²SCAN", "relaxed_by": "our DFT code", "cell": {"a": 3.907}, "sites": [["Sr", "1a", 0, 0, 0], ["Ti", "1b", 0.5, 0.5, 0.5], ["O", "3c", 0, 0.5, 0.5]], "starting_structure": "a measured one from the Crystallography Open Database"}, "defect_in_r²SCAN": {"supercell_vectors_Å": [[3.907, 7.813, 3.907], [3.907, 3.907, -7.813], [-3.907, 7.813, -3.907]], "the_16_nearest_atoms_from_the_guest_by_charge_Å": {"+2": [["O", 1.67, -0.22, 0.01], ["O", -0.27, 1.67, 0.01], ["O", -1.7, -0.63, 0.02], ["O", -0.59, -1.73, 0.01], ["O", -0.09, -0.09, -1.85], ["O", -0.08, -0.09, 1.87], ["Sr", 1.77, 1.77, 1.98], ["Sr", 1.79, 1.8, -2.01], ["Sr", 1.76, -2.11, -1.96], ["Sr", -2.13, 1.77, -1.97], ["Sr", 1.78, -2.14, 1.98], ["Sr", -2.15, 1.8, 2.0], ["Ti", -0.23, 3.69, 0.01], ["Sr", -2.21, -2.21, -2.0], ["Sr", -2.21, -2.2, 2.04], ["Ti", 3.72, -0.17, 0.01]], "+1": [["O", 0.0, -1.77, 0.14], ["O", 0.01, -0.07, -1.77], ["O", 0.0, 1.78, 0.06], ["O", 0.0, -0.12, 1.78], ["O", -1.89, 0.0, 0.01], ["O", 1.9, 0.0, 0.02], ["Sr", -1.92, 1.87, -1.89], ["Sr", 1.94, 1.88, -1.89], ["Sr", 1.94, 1.87, 1.99], ["Sr", -1.94, -2.0, -1.88], ["Sr", 1.96, -1.99, -1.89], ["Sr", -1.96, 1.89, 2.01], ["Sr", -1.95, -2.01, 2.0], ["Sr", 1.95, -2.01, 2.0], ["Ti", 0.02, 3.81, 0.05], ["Ti", -3.83, -0.04, 0.05]], "0": [["O", 0.0, -1.84, 0.0], ["O", 0.0, 0.0, 1.84], ["O", 0.0, 1.85, 0.0], ["O", 0.0, 0.0, -1.85], ["O", -1.85, 0.0, 0.0], ["O", 1.85, 0.0, 0.0], ["Sr", 1.93, -1.94, -1.94], ["Sr", -1.94, -1.94, 1.93], ["Sr", 1.94, -1.94, 1.94], ["Sr", -1.94, 1.95, 1.94], ["Sr", 1.94, 1.95, -1.94], ["Sr", -1.94, 1.94, -1.94], ["Sr", 1.94, 1.95, 1.94], ["Sr", -1.94, -1.95, -1.94], ["Ti", 3.85, 0.0, 0.0], ["Ti", -3.85, 0.0, 0.0]]}}}, "notes": {"on all the methods": ["The perfect crystal gains by a distortion that a defect or a carrier set off in another calculation, so it is probably unstable at 0 K. These numbers count from the undistorted form, and a state whose cell has taken up that distortion comes out too low.", "Charges from +2 to −2 were calculated, in a supercell of 60 atoms whose images lie 9.6 Å apart. There, at one mean-value k-point, away from Γ, VASP relaxed 31 defect structures with PBEsol, and then, with r²SCAN, the best at each charge that the defect held. A relaxation stops, often at its first step in the second functional, once it is predicted to gain under 4 meV more in the first or 8 meV in the second (16 after its first step), and that gain is counted. One that runs out of steps may have up to 50 meV left. The size correction (after Kumagai and Oba) uses a static permittivity taken as over 200. In our DFT code's perturbation theory with r²SCAN a polar vibration is imaginary, at 91i cm⁻¹, so the crystal has no static permittivity of its own, and that vibration is taken as real and very soft. Of the structures in PBEsol, 16 began from random distortions, at charges of +2 and 0, and five of these came to no usable end. Where PBEsol left other forms near the best there, the lowest few were relaxed in r²SCAN too. That stage found no clearly lower state that is counted.", "An electron that might trap itself beside it wasn't sought.", "This Si has no valence electron left to give once the defect's charge is 0, so at +2 the further holes are on the host's atoms.", "Only the nearest neighbours are listed, so longer bonds may be left out.", "Every value leaves out spin–orbit coupling, which in r²SCAN narrows the host's gap by 0.02 eV (1%).", "The host was relaxed with its symmetry kept. On a coarser k-mesh that both codes took, VASP's gap with the supercell's PAW files differs from our DFT code's in HSE06 by −0.077 eV (−2.3%), and in DD-RSH-CAM by −0.089 eV (−2.1%). The conduction-band bottom is set by our DFT code's gap, so depths below it from VASP's cells would change by as much against VASP's own.", "DD-RSH-CAM's share of exact exchange comes from the electronic permittivity in r²SCAN, and wasn't made self-consistent. Fitted to the screening in the random-phase approximation on r²SCAN's bands, its inverse range is 1.43 Å⁻¹.", "The search can still miss a lower structure. In 91 settled defects of a random sample, twelve further random starting structures at each charge that they held lowered the least energy at some Fermi level by over 0.1 eV in 11, in r²SCAN's first supercell. The median of those falls was 0.4 eV (17% of the gap), and the largest 1.9 eV. Counting unstable charges too, 27 of 424 states fell by over 0.1 eV. This record's values include no such further random structures.", "To scale any error here, 0.1 eV is 3% of this crystal's gap in HSE06. The tests and other runs of ours that the methods' notes cite mostly used earlier builds of the programs."], "on r²SCAN": ["Aligned by the mean electrostatic potential, HSE06's valence-band top lies 0.70 eV below r²SCAN's, and its conduction-band bottom 0.39 eV above r²SCAN's, whose gap is 2.24 eV with the supercell's settings. Unless it is said below, a deep level stays put while those edges move, so its depth changes by that edge's shift.", "With r²SCAN, VASP also relaxed the states that are stable or nearly so in a larger supercell, of 130 atoms whose images lie 12.4 Å apart, and corrected them likewise. That changed their energies by +0.07 eV at +2, 0.00 eV at +1 with the hole trapped, −0.01 eV at +1 with the hole trapped in another way and −0.03 eV at 0. The results include those changes, while the structures and the relaxation that follows a capture are the first cell's. Any other charge takes the change of the nearest one that was repeated without a trapped carrier. Counting from the valence-band top, the first cell alone gave (+2/+1) unsettled at 0.42 eV; (+1/0) at 0.69 eV.", "The level (+2/+1) isn't settled, since if the localised hole comes out too deep, it comes out too near the valence band. The crossing (+2/0) doesn't depend on that, and lies 0.51 eV above the valence-band top. At the level (+1/0) the hole is localised on a pair of O that were 2.61 Å apart. Its energy is taken from the orbital that it empties, in the distorted cell with that orbital filled, since r²SCAN would spread it out, and moves with the valence-band top from r²SCAN to HSE06.", "At a charge of 0, it has 6 O at 1.84 Å, where Ti had 6 O at 1.95 Å. At a charge of +1 the defect has the localised hole. It is shared by two O, which close from 2.61 to 2.33 Å and hold 40% and 39% of its orbital.", "At a charge of +1 the defect can capture an electron from the conduction-band bottom, which frees 2.67 eV. The atoms then move, by 2.2 amu^½ Å in mass-weighted distance, and give 1.07 eV to phonons, so the emission peaks at 1.60 eV. Of that relaxation, 0.35 eV is the correction for the cell's size, mostly for the ions' polarisation beyond it. The motion and its forces are only those within the cell. By the forces that set off that motion, the phonons' mean energy is 60 meV, and so the Huang–Rhys factor is 18. That makes the band 0.60 eV wide at half its height in the cold, and 0.66 eV at 300 K. The two states' parabolas cross 0.59 eV up, which is the classical barrier to capture without light. Any error in HSE06's gap passes into these energies. Stiff modes rule the phonons' mean energy, so the Huang–Rhys factor is a lower bound. In our tests of an earlier version of this method in GaN, emission peaks were 0.15 to 0.9 eV too low, or 4 to 26% of its gap.", "By this method a hole also traps itself in the perfect crystal, by perhaps 0.15 eV, so no more than the rest of its depth binds it to the defect.", "These numbers aren't settled, and are only for information. Counted from the valence-band top, the runs put the level (+2/+1) at 0.35 eV.", "O₂ is taken as no richer than at 1000 K and 1 bar, and all else is at 0 K.", "The charge +1 is stable by only 0.16 eV, which is within this method's error, so it may not be stable at all. In such a compound of Ti, HSE06's gap may be too wide as well as too narrow, and the levels' depths err with it. The edges' error also passes into the formation energies of charged states, and of those with a shallow or localised carrier.", "The search didn't go past a charge of +2, at which two O are bonded to each other. Such a state can often take a further hole, so a higher charge may be stable.", "At a charge of +2, some of the holes are in a bond between the host's own O atoms. In r²SCAN the lowest such bond that we found in the perfect crystal, calculated likewise, has its own level (+2/0) 0.34 eV above the valence-band top.", "The chemical potentials rest on energies at 0 K in r²SCAN, by our DFT code, of the elements, the host and any competing phases, each relaxed within its symmetry and searched for lower magnetic states in small cells. Those phases were picked from lists of known and predicted crystals by earlier calculations and learned potentials' estimates, so one may have been missed. Unmeasured cells that seem to be only the host with a little of the guest weren't counted.", "The formation energy depends only on the difference between the two chemical potentials, and other pairs may give the same.", "Between the charges +2 and 0 this Si's Bader charge changes by only 0.03 e, so the carriers that make that difference probably lie mostly on the host's atoms."], "on HSE06": ["Our DFT code then relaxed the perfect cell and four of the defect's structures in HSE06, on the same lattice. The perfect cell's atoms hardly moved. The valence-band top is the perfect cell's highest level, moved by HSE06's step from its k-point to the true top, and the gap of 3.3 eV is HSE06's by our DFT code.", "At each structure's end our DFT code searched for a lower electronic state, with the net spin free. The atoms were held in that search, so it can miss a state that is lower only once they have moved. For the states that count it found none more than 0.03 eV lower.", "With r²SCAN, VASP also relaxed the states that are stable or nearly so in a larger supercell, of 130 atoms whose images lie 12.4 Å apart, and corrected them likewise. That changed their energies by +0.07 eV at +2, −0.01 eV at +1 and −0.03 eV at 0. HSE06 wasn't run in that cell, and its energies at those charges are given the same changes. Any other charge takes the change of the nearest one that was repeated without a trapped carrier. Where its own hole is spread and not trapped, that state takes the change of the one without it.", "As the Fermi level rises through the gap, the defect's charge goes from +2 to 0. (+2/0) lies 0.74 eV above the valence-band top and 2.59 eV below the conduction-band bottom. It takes more than one electron at once, but there the charge +1 lies 0.09 eV higher, so near that a negative U isn't shown. No negative state was found to be stable in the gap.", "Counting from the valence-band top, the study from r²SCAN's energies, in the same gap, has (+2/+1) unsettled at 0.35 eV; (+1/0) at 0.66 eV. That study's energy at a charge of +1 isn't plain r²SCAN's, whose self-interaction tends to spread a carrier. The trapped hole's energy is taken from its orbital, as calculated in the same structure without that carrier.", "At a charge of 0, it has 6 O at 1.85 Å, where Ti had 6 O at 1.95 Å.", "The defect's own relaxation in HSE06 gained 0.10 eV at +2, 0.38 eV at +1 and 0.01 eV at 0. With self-interaction taken out, the study in r²SCAN traps a hole 0.66 eV from the valence-band top, at a charge of +1. Methods can differ by half an eV or more on such a carrier, even on one structure.", "The following capture's numbers are only for information, and aren't settled, since one of its two states isn't counted as stable. At a charge of +2 the defect can capture an electron from the conduction-band bottom, which frees 2.49 eV. Its luminescence isn't settled, since with the atoms held the charge of +1 didn't stay on the defect, so these numbers are only for information. The atoms then move, by 3.3 amu^½ Å in mass-weighted distance, and give 2.92 eV to phonons, which is more than that, so it gives off no light. Of that relaxation, 0.13 eV is the correction for the cell's size, mostly for the ions' polarisation beyond it. The motion and its forces are only those within the cell. By the forces that set off that motion, the phonons' mean energy is 7 meV, and so the Huang–Rhys factor is 427. The two states' parabolas cross 0.02 eV up, which is the classical barrier to capture without light. Any error in HSE06's gap passes into these energies. This capture is at the level (+2/+1), 0.84 eV above the valence-band top and 2.49 eV below the conduction-band bottom. That isn't among the levels above, since the state at a charge of +1 misses being stable by 0.09 eV where it comes nearest. In that state, with one unpaired electron and 85% of the atoms' spin on two O, it has 6 O at 1.74 to 1.92 Å, where Ti had 6 O at 1.95 Å.", "In the study in r²SCAN, but for the move of the valence-band top to HSE06's, the last hole at a charge of +2 is bound hardly more deeply, if at all, than one that traps itself in the perfect crystal, which gains perhaps 0.15 eV with its self-interaction avoided. So it may belong or pass to the host, and that charge may not be stable. In such a compound of Ti, HSE06's gap may be too wide as well as too narrow, and the levels' depths err with it.", "At a charge of +2, some of the holes are in a bond between the host's own O atoms. In HSE06 the lowest such bond that we found in the perfect crystal, calculated likewise, has its own level (+2/0) 0.53 eV above the valence-band top. To move two of the defect's holes into one far away would cost 0.42 eV at +2."], "on DD-RSH-CAM": ["Our DFT code then relaxed the perfect cell and four of the defect's structures in DD-RSH-CAM, on the same lattice. The perfect cell's atoms hardly moved. The valence-band top is the perfect cell's highest level, moved by DD-RSH-CAM's step from its k-point to the true top, and the gap of 4.3 eV is DD-RSH-CAM's by our DFT code. DD-RSH-CAM's share of exact exchange falls from 100% at short range to 18% at long range, which is the inverse of the crystal's electronic permittivity, and is half way between at 0.3 Å. Where a band edge is made of d levels whose shell isn't full, DD-RSH-CAM's gap can be far too wide: by 1 to 3 eV in the monoxides from MnO to NiO (Liu et al., 2020, J. Phys.: Condens. Matter 32, 015502). In our tests it is 0.7 eV too wide in TiO₂, whose shell is empty, and in LiCoO₂, whose cobalt has no moment, it is 6.5 eV where HSE06 gives 4.2.", "At each structure's end our DFT code searched for a lower electronic state, with the net spin free. The atoms were held in that search, so it can miss a state that is lower only once they have moved. For the states that count it found none more than 0.03 eV lower.", "With r²SCAN, VASP also relaxed the states that are stable or nearly so in a larger supercell, of 130 atoms whose images lie 12.4 Å apart, and corrected them likewise. That changed their energies by +0.07 eV at +2, −0.01 eV at +1 and −0.03 eV at 0. DD-RSH-CAM wasn't run in that cell, and its energies at those charges are given the same changes. Any other charge takes the change of the nearest one that was repeated without a trapped carrier. Where its own hole is spread and not trapped, that state takes the change of the one without it.", "As the Fermi level rises through the gap, the defect's charge goes from +2 to 0. (+2/0) lies 1.36 eV above the valence-band top and 2.91 eV below the conduction-band bottom. It takes more than one electron at once, but there the charge +1 lies 0.04 eV higher, so near that a negative U isn't shown. No negative state was found to be stable in the gap.", "Counting from the valence-band top, the study from r²SCAN's energies, in HSE06's gap of 3.3 eV, has (+2/+1) unsettled at 0.35 eV; (+1/0) at 0.66 eV. That puts (+1/0) 2.67 eV below HSE06's conduction-band bottom. That study's energy at a charge of +1 isn't plain r²SCAN's, whose self-interaction tends to spread a carrier. The trapped hole's energy is taken from its orbital, as calculated in the same structure without that carrier.", "At a charge of 0, it has 6 O at 1.85 Å, where Ti had 6 O at 1.95 Å. At a charge of +2, it has 6 O at 1.67 to 1.93 Å, where Ti had 6 O at 1.95 Å, and lies 0.3 Å off the site, and two O have formed a bond of 1.49 Å.", "The defect's own relaxation in DD-RSH-CAM gained 0.17 eV at +2, 0.11 eV at +1 and 0.03 eV at 0. With self-interaction taken out, the study in r²SCAN traps a hole 0.66 eV from the valence-band top, at a charge of +1. Methods can differ by half an eV or more on such a carrier, even on one structure.", "The following capture's numbers are only for information, and aren't settled, since one of its two states isn't counted as stable. At a charge of +2 the defect can capture an electron from the conduction-band bottom, which frees 2.87 eV. Its luminescence isn't settled, since with the atoms held the charge of +1 didn't stay on the defect, so these numbers are only for information. The atoms then move, by 3.7 amu^½ Å in mass-weighted distance, and give 3.06 eV to phonons, which is more than that, so it gives off no light. Of that relaxation, 0.14 eV is the correction for the cell's size, mostly for the ions' polarisation beyond it. The motion and its forces are only those within the cell. By the forces that set off that motion, the phonons' mean energy is 7 meV, and so the Huang–Rhys factor is 429. The two states' parabolas cross 0.00 eV up, which is the classical barrier to capture without light. Any error in DD-RSH-CAM's gap passes into these energies. This capture is at the level (+2/+1), 1.40 eV above the valence-band top and 2.87 eV below the conduction-band bottom. That isn't among the levels above, since the state at a charge of +1 misses being stable by 0.04 eV where it comes nearest. In that state, with one unpaired electron and 89% of the atoms' spin on two O, it has 6 O at 1.74 to 1.93 Å, where Ti had 6 O at 1.95 Å.", "In the study in r²SCAN, but for the move of the valence-band top to HSE06's, the last hole at a charge of +2 is bound hardly more deeply, if at all, than one that traps itself in the perfect crystal, which gains perhaps 0.15 eV with its self-interaction avoided. So it may belong or pass to the host, and that charge may not be stable.", "At a charge of +2, some of the holes are in a bond between the host's own O atoms. In DD-RSH-CAM the lowest such bond that we found in the perfect crystal, calculated likewise, has its own level (+2/0) 1.04 eV above the valence-band top. To move two of the defect's holes into one far away would cost 0.63 eV at +2."]}, "run_times": ["HSE06 single point, with a search for lower states, in our DFT code, 2 runs (60 atoms): 207 to 820 s each on 8 vCPUs (AMD EPYC, Intel Xeon).", "HSE06 relaxation, with a search for lower states, in our DFT code, 5 runs (60 atoms): 83 to 1,644 s each on 8 vCPUs (AMD EPYC, Intel Xeon).", "HSE06 band edges of the host in our DFT code (5 atoms): 6 s on 16 vCPUs (AMD EPYC).", "DD-RSH-CAM single point, with a search for lower states, in our DFT code, 2 runs (60 atoms): 386 to 1,225 s each on 8 vCPUs (AMD EPYC, Intel Xeon).", "DD-RSH-CAM relaxation, with a search for lower states, in our DFT code, 6 runs (60 atoms): 120 to 3,305 s each on 8 vCPUs (AMD EPYC, Intel Xeon).", "DD-RSH-CAM band edges of the host in our DFT code (5 atoms): 7 s on 16 vCPUs (AMD EPYC).", "HSE06 single point of a reference in our DFT code, 2 runs (2 atoms): 11 to 37 s each on 8 vCPUs (AMD EPYC).", "r²SCAN single point, with a search for lower states, in our DFT code, 4 runs (60 atoms): 34 to 85 s each on 8 vCPUs (AMD EPYC, Intel Xeon).", "r²SCAN single point of a reference in our DFT code, 2 runs (2 atoms): 3 to 6 s each on 8 vCPUs (AMD EPYC)."]}